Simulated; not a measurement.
{"formula": "ZrPd6Pt2", "space_group": "P4_2/mnm", "property": "optical response and colour of a metal", "method": {"name": "r²SCAN", "program": "dft", "known_error": "In our tests on 21 metals, its reflectance near 633 nm missed the measured one by 4 percentage points in the median, but by 19 to 28 in copper, TiN and AuAl₂, and in an earlier test by 38 in VN."}, "notes": ["The spectrum is that of independent particles, without local fields or spin–orbit coupling. The free electrons' damping isn't calculated, but taken as 0.1 eV. The transitions between bands are smeared by 0.1 eV, and their lifetimes, which would smooth peaks and dips, are left out.", "A reflectance is a flat surface's at normal incidence, and the colour is that of its mirror reflection in daylight. They and ε are means over polarisations. The film is free-standing and has that mean ε, and the sunlight is AM1.5G. The sphere is far smaller than the wavelength, and a value for a range is a mean over photon energy. The dip is the lowest clear local minimum from 390 to 750 nm, and its place is only rough.", "The lowest plasmon is taken as the first energy at which ε₁ rises through zero with an ε₂ under 2, or under 5 if that zero is sharp."], "structure": {"cell": {"a": 8.383, "c": 3.97}, "sites": [["Zr", "2a", 0, 0, 0], ["Pd", "4f", 0.3332, 0.3332, 0], ["Pd", "8i", -0.0004, 0.6674, 0], ["Pt", "4g", 0.3339, 0.6661, 0]], "relaxed_in": "r²SCAN", "starting_structure": "a guess, made by putting other elements into another crystal's structure, and relaxing or resizing it with learned potentials"}, "values": {"unscreened_plasma_energy_of_free_electrons_eV": 4.15, "least_unscreened_plasma_energy_over_polarisations_eV": 3.83, "polarisation_of_plasmon_and_onset": "across c", "lowest_plasmon_eV": null, "interband_onset_eV": null, "reflectance_percent": {"450 nm": 55, "550 nm": 57, "633 nm": 59, "650 nm": 60}, "permittivity_at_633_nm": {"ε1": -4.0, "ε2": 23}, "dip_in_reflectance": {"wavelength_nm": 480, "reflectance_percent": 54}, "interband_ε2": {"0.5 eV": 83, "0.75 eV": 57, "1 eV": 39, "1.25 eV": 35, "1.5 eV": 27, "2 eV": 22, "3 eV": 19, "5 eV": 6.5}, "plasmonic_quality_−ε1/ε2_at_633_nm": 0.18, "colour_CIELAB": {"L*": 80, "a*": 1, "b*": 2, "C*": 2}, "sunlight_absorbed_by_an_opaque_piece_percent": 35, "daylight_through_a_10_nm_film_percent": 21, "width_of_hyperbolic_range_eV": 0.0, "absorption_of_a_small_sphere_in_water_um2_per_um3": {"400 to 700 nm": 13, "700 to 1350 nm": 4.5}, "mean_interband_ε2_from_800_to_2500_nm": 45}, "ground_state": {"method": "r²SCAN", "program": "dft", "energy_above_hull_meV_per_atom": 0, "magnetic_order": "none"}, "notes_on_the_results": {"notes": ["The free electrons' plasma energy is 4.15 eV (4.3 across c and 3.8 along c). The plasmon is given for light polarised across c, where the crystal conducts best. That polarisation's ε₁ first rises through zero at 8.56 eV, but with an ε₂ of 2.1 that is too damped to count as a plasmon. With such a loss a zero counts only if its width is under a fifth of its energy, and this one's width is 3.27 eV. That polarisation has no plasmon up to 24 eV.", "For light polarised across c, the ε₂ of the transitions between bands is already over 1 at 0.3 eV, the lowest energy that is looked at, so no onset is given.", "The absorption of a small sphere of it in water has no strong, clear peak between 0.5 and 5 eV, but rises to 82 μm² per μm³ by 5 eV. The sphere's plasmon needs ε₁ near −3.5 and a small ε₂."]}, "run_times": {"this_property": ["r²SCAN single point with independent-particle optics (18 atoms, 216 k-points, 333 bands, k·p interpolation between the k-points): 8.0 min on 4 vCPUs (Intel Xeon)."]}}